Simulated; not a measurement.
{"formula": "Zr2VAg", "space_group": "P4/mmm", "property": "magnetocrystalline anisotropy and orbital moments", "method": {"name": "r²SCAN with spin–orbit coupling, in the projected form, by second variation, summed by tetrahedra", "program": "dft", "known_error": "On 20 ferromagnetic metals in our tests, given their measured structures and orders, it had the measured easy direction for 16 and the anisotropy constant within a factor of two for 10, but another order can reverse its sign. r²SCAN has no unique form for spins that can tilt. On 60 random magnets with small cells, in the DFT code but with smearing, older PAW data and coarser k-meshes, the spin–orbit part in its multicollinear form, which we trust less, differed from the projected form's by a median of 21%, and had the other sign for 6. In the projected form, second variation came within 10% of self-consistent runs for 56 of the 58 of those that had both."}, "notes": ["The anisotropy is for 0 K, and includes the dipolar energy. We haven't tested the orbital moments against measurements.", "The remaining notes are on the crystal's structure and ground state.", "r²SCAN can give a metal moments that are too large, or that the real one lacks, and can choose the wrong order."], "structure": {"cell": {"a": 3.319, "c": 7.115}, "sites": [["Zr", "2g", 0, 0, 0.2338], ["V", "1c", 0.5, 0.5, 0], ["Ag", "1d", 0.5, 0.5, 0.5]], "relaxed_in": "r²SCAN", "starting_structure": "a calculated one from the Alexandria database"}, "values": {"anisotropy_constant_MJ_per_m3": 0.086, "anisotropy_energy_meV_per_magnetic_atom": 0.042, "easy_axis": "c", "direction_is_clear_of_the_k_point_error": true, "orbital_moments_μB": {"spins along c": {"Zr": -0.012, "V": -0.048}, "spins along a": {"Zr": -0.01, "V": -0.039}}}, "ground_state": {"method": "r²SCAN", "program": "dft", "energy_above_hull_meV_per_atom": null, "magnetic_order": "antiferromagnetic"}, "notes_on_the_results": {"notes": ["In the calculated order, spins are parallel out to 6.64 Å, and opposed in all of the V–V pairs at 7.12 Å and in none at 7.42 Å. The real crystal's pattern can be another.", "Spin–orbit coupling is added to the collinear state by second variation. In r²SCAN the spin moments within atomic spheres are Zr ±0.18, V ±1.94 μB.", "The easy axis is c. Spins at right angles to it, along a, cost 0.042 meV per magnetic atom more, so K = 0.086 MJ/m³, to within about 0.017 from the k-points and how they are summed.", "In meV per magnetic atom, the energy along a less that along c is made of +0.085 from spin–orbit coupling in second variation with smearing, −0.004 from removing the smearing and −0.039 from the dipolar fields between the atoms (without a sample's shape). Half the change in each element's spin–orbit energy is Zr +0.138, V −0.029, Ag −0.025. That splits what two elements cause together equally between them, and would add up to the first part if second order were exact.", "Orbital moments are means over a site's atoms, projected on orthogonalised (Löwdin) atomic orbitals, in second variation, and positive where parallel to the atom's spin.", "The dipolar part is summed over the spin density of the run without spin–orbit coupling. It leaves out each atom's field on itself, taking an atom to be all the points that lie nearest to it. With touching spheres as the atoms, it would be −0.038 meV per magnetic atom, in place of −0.039.", "In its projected form, r²SCAN sees the spin density only along the direction that is being tested, so a tilt of the spins away from that direction has no exchange field.", "The finest k-mesh has 2,904 points. The directions' energies are summed on it by tetrahedra, which have no smearing but converge more slowly with the k-mesh. The density, the spin and orbital moments and the elements' shares have a Gaussian smearing of 0.1 eV. The PAW data and the cutoff, of 462 eV, are the defaults of the DFT code.", "The remaining notes are on the crystal's structure and ground state.", "The energy above the hull isn't given."]}, "run_times": {"this_property": ["r²SCAN single point (8 atoms, 363 k-points, spin-polarised): 13 s on 4 vCPUs (Intel Xeon).", "NumPy and SciPy, dipolar sum over the spin density: 2 s on 4 vCPUs (Intel Xeon).", "r²SCAN single point with force-theorem magnetic anisotropy, continued from the converged state (8 atoms, 363 k-points, 2,904-point k-mesh for the non-self-consistent bands, spin-polarised): 2.1 min on 4 vCPUs (Intel Xeon).", "Together these used 9.6 vCPU-minutes."]}}